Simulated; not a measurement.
{"material": "perovskite BaTiO₃ with 1 Al for Ti and 1 F for O in 8 formula units, in the lowest arrangement found, stress-free", "wanted": "its permittivity, soft modes and gap, as a capacitor's dielectric", "series": ["perovskite ATiO₃ with 1 Al for Ti and 1 F for O in 8 formula units, in the lowest arrangement found, stress-free: A changes", "perovskite BaTiO₃ with 1 Al for Ti in 8 formula units, made neutral, in the lowest arrangement found, stress-free: what makes it neutral changes", "perovskite BaTiO₃ with 1 M for Ti and 1 F for O in 8 formula units, in the lowest arrangement found, stress-free: M changes", "perovskite BaMO₃ with 1 Al for M and 1 F for O in 8 formula units, in the lowest arrangement found, stress-free: M changes"], "method": "Plane-wave PAW DFT in VASP 6.6.1 (a patched build, r10), at 0 K and without spin, in a neutral periodic cell, Ba₈Ti₇AlO₂₃F. It has a cutoff of 600 eV, mostly the GW potentials, a correction for Pulay stress, and 8 k-points, moved a quarter of a step off Γ. The learned potential PET-MAD relaxed all 3 distinct arrangements of the added and missing atoms. It then searched for distortions from 40 shaken starts, and PBEsol relaxed its lowest 3 minima and went on from the lowest. Each functional relaxed the atoms and the lattice itself, and went on downhill wherever a vibration at Γ was unstable, alone or with a strain, whose stiffness was taken from the learned potential. So only distortions with this cell's period were tried. Force constants are by central differences: along all 117 directions in PBEsol, and along the soft and polar ones (14 in r²SCAN+rVV10 and 16 in the LDA) in the others, with PBEsol's between the rest. Optical permittivities and Born charges are by perturbation theory, which VASP doesn't have for meta-GGAs. So each permittivity that is labelled r²SCAN+rVV10 has that functional's structure and forces, but PBEsol's optical part and Born charges on that structure. For fields of 1 MV/cm, the atoms are relaxed at fixed strain under the field's forces on their zero-field Born charges, with the symmetry that the field leaves. Gaps are on a finer mesh through Γ. A hybrid's is for the r²SCAN+rVV10 structure, as PBEsol's gap there plus the hybrid's change from it on a coarse mesh. The dielectric-dependent hybrid is PBE0 with its share of exact exchange set to 1 over PBEsol's mean optical permittivity there.", "definitions": "Permittivities are relative and at fixed strain, for one domain with classical ions at 0 K, and have no part from moving walls, hopping defects or carriers. a, b and c are the conventional axes of the ideal perovskite structure, as this cell deforms them. Where it shears them, values along a, b and c are along the three perpendicular directions that lie nearest to them. A mean is a third of the trace. A numerical range is for every force constant being 0.1 eV/Å² stiffer or softer, and a permittivity is given as over a value where a direction that carries a dipole is too flat to resolve. The permittivity between two fields is the change in electric displacement over the change in field, each applied to the relaxed cell. An axis's soft mode is the lowest transverse vibration that gives at least a tenth of the ions' permittivity along it, or else the one that gives most. Where several give about a tenth, a slight change in the forces can change which that is. A negative frequency is an imaginary one. A polar distortion is one that allows a polarisation which the ions on their ideal sites wouldn't, and may be only a dopant's off-centring. Shifts are from the nearest ideal sites, less the anions' mean shift. Their polarisation has no part from the electrons, and includes that of the atoms that move around a dopant or vacancy, which isn't ferroelectricity. Space groups hold within 0.012 Å, and coordinations are Hoppe's effective ones. A cell's framework is the bonds of the cations on Ti's sites, up to 1.3 times each one's mean length. The cell counts as its phase while it keeps most of the ideal framework's bonds, gains few others, and keeps roughly its shape, so it may be tilted, distorted, or rebuilt around a dopant.", "known_errors": ["Against measurements, where the first method is judged by marks that were set beforehand. In these checks alone, a cell with any polar distortion counts as having a 1/ε of 0, since none of the measured crystals is ferroelectric.", "1/ε of titanates and KTaO₃ at room temperature, in r²SCAN+rVV10, PBEsol and the LDA: 5 values are off by a mean 46%, 61% and 32%, or with signs −43%, −61% and −12% (mark 20%). That misses. Scored again afterwards, with each polar cell's own permittivity: 5 values are off by a mean 36%, 42% and 32%, or with signs −33%, −41% and −12%.", "1/ε of rutile, titanates and BaZrO₃ under 50 K, in r²SCAN+rVV10, PBEsol and the LDA: 6 values are off by a mean 32%, 49% and 31%, or with signs −27%, −49% and −2.7% (mark 20%). That misses.", "1/ε between undoped oxides or their axes, in r²SCAN+rVV10, PBEsol and the LDA: 20 changes are off by 23%, 24% and 26% of their mean size (mark 50%); the sign is right in 20, 20 and 20 of 20 (mark 80%). That passes. Scored again afterwards, with each polar cell's own permittivity: 20 changes are off by 24%, 26% and 26% of their mean size; the sign is right in 20, 19 and 20 of 20.", "1/ε with doping or alloying, in rutile, perovskites and MgO, where Al in rutile has only a sign, in r²SCAN+rVV10, PBEsol and the LDA: 7 changes are off by 132%, 122% and 136% of their mean size (mark 50%); the sign is right in 8, 5 and 7 of 10 (mark 80%). That misses. Scored again afterwards, with each polar cell's own permittivity: 7 changes are off by 62%, 72% and 63% of their mean size; the sign is right in 8, 6 and 7 of 10.", "Whether a crystal, alloy or strained film is ferroelectric when cold, in r²SCAN+rVV10, PBEsol and the LDA: it's right in 17, 15 and 17 of 19 (mark 80%). That passes.", "SrTiO₃'s permittivity between ±1 MV/cm at room temperature, from a fit that is probably extrapolated, and which of two directions in rutile a field lowers more, in r²SCAN+rVV10, PBEsol and the LDA: 1 value is off by 39%, 54% and 17%, or with signs 39%, 54% and 17% (mark 30%); the sign is right in 1, 1 and 1 of 1 (mark 100%). That misses.", "Undoped oxides' soft modes at room temperature, in r²SCAN+rVV10, PBEsol and the LDA: 11 values are off by a mean 17%, 27% and 15%, or with signs −14%, −27% and −9% (mark 15%). That misses.", "Undoped oxides' lattice constants at room temperature, in r²SCAN+rVV10, PBEsol and the LDA: 12 values are off by a mean 0.2%, 0.3% and 1.2%, or with signs −0.2%, −0.3% and −1.2% (mark 0.5%). That passes.", "Undoped oxides' optical permittivity, which for the first method is PBEsol's on its structure, in r²SCAN+rVV10, PBEsol and the LDA: 7 values are off by a mean 15%, 16% and 15%, or with signs 15%, 16% and 15% (mark 10%). That misses.", "Undoped oxides' gaps, mostly optical ones, in HSE06, the dielectric-dependent hybrid, r²SCAN+rVV10, PBEsol and the LDA: 18 values are off by a mean 8%, 6%, 29%, 42% and 40%, or with signs −2.6%, 3.0%, −29%, −42% and −40% (mark 10%); 11 changes are off by 38%, 20%, 38%, 48% and 43% of their mean size (mark 50%); the sign is right in 10, 11, 10, 9 and 10 of 11 (mark 80%). That passes.", "A ferroelectric cell's permittivity is that of one frozen domain. So a dopant or strain that makes it more polar can lower it here, and yet raise it at room temperature, by bringing the Curie point nearer. No such permittivity has a check against measurements.", "A finer k-mesh moved a soft mode's force constant by up to 0.1 eV/Å² in rutile, anatase and SrTiO₃, which is about 3% of a permittivity of 100, and 30% of one of 1,000. Equivalent axes can differ by as much. Four cases were repeated whole on finer meshes, which moved their gaps by under 1%.", "In the first 63 repeats in Quantum ESPRESSO, with other potentials, PBEsol's 1/ε differed by a median 3%. Soft crystals differed more: KTaO₃'s permittivity was about 330 here and 2,500 there, and BaO's 109 and 75.", "A doped cell is one arrangement, and not an average over them. So the arrangement, and the cell's shape, can decide the sign of a change, and of a trend with the share.", "The learned potential slightly favours polar forms. Of the first 135 cells that were searched again from another seed, two ended lower, by 1 and 4 meV per formula unit. "], "doubts": ["Some of these results are doubtful; see the notes after them."], "static_permittivity_along_a_b_c": {"r²SCAN+rVV10": [145, 27.3, 145], "PBEsol": [166, 30.5, 166]}, "mean_static_permittivity": {"r²SCAN+rVV10": 106, "PBEsol": 121}, "principal_static_permittivities": {"r²SCAN+rVV10": [25.6, 129, 163], "PBEsol": [28.9, 146, 187]}, "optical_permittivity_along_a_b_c": {"PBEsol on the r²SCAN+rVV10 structure": [5.89, 5.38, 5.89], "PBEsol": [5.92, 5.43, 5.92]}, "along c (the most polarisable axis in PBEsol)": {"static_permittivity's_numerical_range": {"r²SCAN+rVV10": [136, 156], "PBEsol": [154, 179]}, "permittivity_between_fields_of_±1_MV_per_cm": {"r²SCAN+rVV10": 171, "PBEsol": 169}, "polarisation_gained_in_each_field_uC_per_cm2": {"r²SCAN+rVV10": [23.2, 6.94], "PBEsol": [22.25, 7.59]}, "energy_stored_in_each_field_J_per_cm3": {"r²SCAN+rVV10": [3.75, 2.95], "PBEsol": [3.71, 3.19]}}, "soft_mode_along_a_b_c_per_cm": {"r²SCAN+rVV10": [94, 166, 94], "PBEsol": [93, 163, 93]}, "its_share_of_the_ions'_permittivity": {"r²SCAN+rVV10": [0.21, 0.12, 0.21], "PBEsol": [0.11, 0.26, 0.11]}, "the_cell's_lowest_and_highest_optical_vibration_per_cm": {"PBEsol": [94, 767]}, "gap_eV": {"r²SCAN+rVV10": 2.23, "PBEsol": 1.86, "HSE06": 3.36, "dielectric-dependent hybrid": 3.43}, "dielectric-dependent_hybrid's_share_of_exact_exchange": 0.175, "space_group": {"r²SCAN+rVV10": "Cm, with a polar distortion", "PBEsol": "Cm, with a polar distortion", "LDA": "Cm, with a polar distortion"}, "a_b_c_A": {"r²SCAN+rVV10": [3.958, 4.058, 3.958], "PBEsol": [3.947, 4.042, 3.947]}, "angles_deg": {"r²SCAN+rVV10": [90.1, 90.0, 90.1], "PBEsol": [90.1, 90.0, 90.1]}, "volume_per_formula_unit_A3": {"r²SCAN+rVV10": 63.58, "PBEsol": 62.96}, "mean_polar_shift_of_Ti_along_a_b_c_A": {"r²SCAN+rVV10": [-0.041, 0.164, -0.041], "PBEsol": [-0.037, 0.158, -0.037]}, "polarisation_of_the_ions'_shifts_by_formal_charges_uC_per_cm2": {"r²SCAN+rVV10": 19.0, "PBEsol": 18.5}, "mean_angle_at_the_anions_that_join_octahedra_deg": {"r²SCAN+rVV10": 174.2, "PBEsol": 174.4}, "what_explains_them_in_r²SCAN+rVV10": {"by_element": {"Ba": {"mean_bond_A": 2.819, "shortest_bond_A": 2.754, "coordination": 11.9, "largest_shift_A": 0.12, "mean_PBEsol_born_charge_along_a_b_c_e": [2.74, 2.9, 2.74]}, "Ti": {"mean_bond_A": 1.956, "shortest_bond_A": 1.821, "coordination": 5.3, "largest_shift_A": 0.27, "mean_PBEsol_born_charge_along_a_b_c_e": [6.52, 5.45, 6.52]}, "Al": {"mean_bond_A": 1.958, "shortest_bond_A": 1.926, "coordination": 6.0, "largest_shift_A": 0.05, "mean_PBEsol_born_charge_along_a_b_c_e": [4.25, 3.48, 4.25]}, "O": {"largest_shift_A": 0.06, "mean_PBEsol_born_charge_along_a_b_c_e": [-3.06, -2.74, -3.06]}, "F": {"largest_shift_A": 0.11, "mean_PBEsol_born_charge_along_a_b_c_e": [-1.52, -1.93, -1.52]}}, "framework's_bonds": {"ideal": 48, "lost": 0, "new": 0}, "valence_edge": {"over_the_mean_potential_at_the_oxygen_cores_eV": 122.35, "elements'_shares": {"O": 0.99}}, "conduction_edge": {"over_the_mean_potential_at_the_oxygen_cores_eV": 124.58, "elements'_shares": {"Ti": 0.93, "O": 0.06}}}, "changes": {"from": "perovskite BaTiO₃, stress-free", "1000 over the mean static permittivity": {"r²SCAN+rVV10": -11.1, "PBEsol": -9.6, "methods_agree_on_the_sign": "yes"}, "the permittivity between fields of ±1 MV/cm along the most polarisable axis": {"r²SCAN+rVV10": 117.6, "PBEsol": 102.6, "methods_agree_on_the_sign": "no"}, "the gap, in eV": {"r²SCAN+rVV10": -0.52, "PBEsol": -0.46, "HSE06": -0.51, "dielectric-dependent hybrid": -0.45, "methods_agree_on_the_sign": "yes"}}, "r²SCAN+rVV10_structure": {"cell_A": [[7.917, -0.007, 0.002], [-0.007, 8.116, -0.007], [0.002, -0.007, 7.917]], "fractional_positions": {"Ba": "0.0004 0.0011 0.9980; 0.0008 0.0017 0.5008; 0.9968 0.5081 0.0004; 0.9970 0.5078 0.4970; 0.4983 0.0007 0.9983; 0.4980 0.0011 0.5004; 0.5005 0.5083 0.0005; 0.5004 0.5081 0.4968", "Ti": "0.2444 0.2618 0.2444; 0.2460 0.2772 0.7460; 0.2474 0.7636 0.2498; 0.7440 0.2611 0.2440; 0.7444 0.2618 0.7444; 0.7477 0.7642 0.2477; 0.7498 0.7636 0.7474", "Al": "0.2495 0.7388 0.7495", "O": "0.2526 0.2461 0.9995; 0.0049 0.2453 0.2522; 0.2510 0.9918 0.2504; 0.2527 0.2464 0.5075; 0.0075 0.2464 0.7527; 0.2502 0.7481 0.9981; 0.0007 0.7471 0.2503; 0.2510 0.4885 0.2502; 0.2502 0.7482 0.5021; 0.0021 0.7482 0.7502; 0.2499 0.5015 0.7499; 0.7522 0.2451 0.0037; 0.5037 0.2451 0.2522; 0.7512 0.9913 0.2512; 0.7522 0.2453 0.5049; 0.4995 0.2461 0.7526; 0.7504 0.9918 0.7510; 0.7503 0.7472 0.0023; 0.5023 0.7472 0.2503; 0.7508 0.4895 0.2508; 0.7503 0.7471 0.5007; 0.4981 0.7481 0.7502; 0.7502 0.4885 0.7510", "F": "0.2505 0.9812 0.7505"}}, "notes_on_the_results": {"doubts": ["In the LDA a vibration that carries a dipole is so soft that the static permittivity along c (the most polarisable axis in PBEsol) is uncertain by more than 20%.", "The functionals differ more than twofold on the static permittivity along c (the most polarisable axis in PBEsol).", "In r²SCAN+rVV10, PBEsol and the LDA a field of 1 MV/cm seems to switch the cell to another polarisation or form, which may even lie slightly lower, so the permittivity between the fields includes that jump, and may not be reversible.", "In r²SCAN+rVV10, PBEsol and the LDA the cell is polar, so its permittivity may be a frozen ferroelectric's, and far from that at room temperature."]}, "run_times": ["a search with the learned potential PET-MAD (40 atoms): 448 s on 16 vCPUs (AMD EPYC).", "PBEsol relaxation in VASP, 4 runs (40 atoms): 389 to 704 s each on 32 vCPUs (AMD EPYC, Intel Xeon).", "PBEsol forces on displaced atoms in VASP, 8 runs (40 atoms): 1,593 to 2,437 s each on 32 vCPUs (AMD EPYC, Intel Xeon).", "r²SCAN+rVV10 relaxation in VASP (40 atoms): 1,886 s on 32 vCPUs (AMD EPYC).", "PBEsol permittivity and Born charges by perturbation theory in VASP, 2 runs (40 atoms): 1,342 to 2,708 s each on 32 vCPUs (AMD EPYC).", "r²SCAN+rVV10 forces on displaced atoms in VASP, 4 runs (40 atoms): 1,314 to 1,776 s each on 32 vCPUs (AMD EPYC).", "r²SCAN+rVV10 relaxation under constant forces in VASP, 6 runs (40 atoms): 787 to 2,104 s each on 32 vCPUs (AMD EPYC, Intel Xeon).", "r²SCAN+rVV10 levels on a fine mesh in VASP (40 atoms): 761 s on 32 vCPUs (AMD EPYC).", "PBEsol relaxation under constant forces in VASP, 2 runs (40 atoms): 901 to 1,086 s each on 32 vCPUs (AMD EPYC).", "PBEsol levels on a fine mesh in VASP, 2 runs (40 atoms): 607 to 627 s each on 32 vCPUs (AMD EPYC).", "LDA relaxation in VASP (40 atoms): 638 s on 32 vCPUs (Intel Xeon).", "LDA forces on displaced atoms in VASP, 3 runs (40 atoms): 287 to 1,589 s each on 32 vCPUs (AMD EPYC, Intel Xeon).", "LDA permittivity and Born charges by perturbation theory in VASP (40 atoms): 1,682 s on 32 vCPUs (AMD EPYC).", "LDA relaxation under constant forces in VASP, 2 runs (40 atoms): 797 to 870 s each on 32 vCPUs (AMD EPYC).", "LDA levels on a fine mesh in VASP (40 atoms): 430 s on 32 vCPUs (Intel Xeon).", "HSE06 single point in VASP (40 atoms): 1,342 s on 32 vCPUs (AMD EPYC).", "dielectric-dependent hybrid single point in VASP (40 atoms): 923 s on 32 vCPUs (AMD EPYC)."]}